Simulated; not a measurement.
{"formula": "RbAgNpCl6", "space_group": "P-31c", "property": "band gap", "method": {"name": "HSE06, without phonons or spin–orbit coupling", "program": "dft", "known_error": "We have no test on such magnets, and in our tests on four magnetic dioxides of actinides HSE06 missed the measured gap by 0.3 eV on average."}, "notes": ["Spin–orbit coupling, which is left out, splits a partly filled f shell, and may change this gap markedly.", "The remaining notes are on the crystal's structure and ground state.", "A partly filled 5f shell has several states in r²SCAN, and a calculation can end in one that is up to 0.1 eV per atom above the lowest, with another gap and another ranking of the magnetic orders.", "The ground state's moments on neptunium are the spins alone, without the orbital moments that spin–orbit coupling brings. The real moments on neptunium, and their order, may be quite different, or they may vanish.", "r²SCAN puts the filled 5f levels of neptunium too high and the empty ones too low, so the real gap may be much wider than r²SCAN's, as it was by 1.5 to 2 eV in our tests of three dioxides.", "r²SCAN+rVV10 can choose the wrong magnetic order, or give one to a crystal that really has none."], "caution": "The crystal's structure or ground state is in some doubt; see the notes after the results.", "values": {"band_gap_eV": 2.87, "gap_type": "direct", "valence_top_at": "Γ", "conduction_bottom_at": "Γ", "least_direct_gap_eV": 2.87, "band_gap_with_spin_orbit_eV": null}, "structure": {"cell": {"a": 6.792, "c": 14.679}, "sites": [["Rb", "2b", 0, 0, 0], ["Ag", "2c", "1/3", "2/3", 0.25], ["Np", "2d", "2/3", "1/3", 0.25], ["Cl", "12i", 0.0137, 0.3639, 0.6451]], "relaxed_in": "r²SCAN+rVV10", "starting_structure": "a calculated one from the Alexandria database"}, "ground_state": {"method": "r²SCAN+rVV10", "program": "dft", "energy_above_hull_meV_per_atom": 30, "band_gap_eV": 1.45, "band_gap_with_spin_orbit_eV": 1.39, "magnetic_order": "ferromagnetic", "kind_of_order_is_decided_in_this_method": false}, "notes_on_the_results": {"notes": ["Both edges belong to the majority spin.", "HSE06 with spin–orbit coupling isn't set up here for magnets. The change that the coupling makes in r²SCAN+rVV10 would leave a gap of 2.82 eV, but what it does to this partly filled shell there needn't hold in HSE06.", "The remaining notes are on the crystal's structure and ground state.", "The magnetic order is undecided, since the lowest states are too close to rank with confidence.", "The gap depends on the order: in r²SCAN+rVV10 and on the same k-points, another state, with opposed spins and no net moment, has a gap that is 0.05 eV wider."]}, "run_times": {"this_property": ["HSE06 single point with band energies (18 atoms, 12 k-points, bands at 2 k-points, spin-polarised): 3.7 min on 16 vCPUs (Intel Xeon).", "HSE06 single point with band energies (18 atoms, 12 k-points, bands at 2 k-points, spin-polarised): 2.3 min on 32 vCPUs (Intel Xeon).", "PBEsol+U single point, 8 runs (18 atoms, 9 k-points, spin-polarised): 17 s to 3.1 min each on 4 vCPUs (Intel Xeon), summing to 16 min.", "PBEsol+U search for the lowest filling of the orbitals (18 atoms, 9 k-points, spin-polarised, light settings): 7.4 min on 4 vCPUs (Intel Xeon).", "Together these used 3.8 vCPU-hours."]}}